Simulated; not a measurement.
{"material": "amorphous Ta₀.₈Ti₀.₂O₂.₄ on Si", "family": "amorphous insulators on silicon, germanium and other cubic channels", "design": {"channel": "Si", "host": "Ta", "guest": "Ti", "share": 0.2, "nitrogen": 0}, "what": "one cell of amorphous Ta₀.₈Ti₀.₂O₂.₄", "formula": "Ta24Ti6O72", "method": "Quenched from the melt with the learned potential PET-MAD, which also gave the vibrations, and relaxed with its cell in r²SCAN (our DFT code). The gap with vibrations is from one snapshot, so its difference from the gap at rest is noisy. A gap is at Γ. It passes over one filled level for every 20 anions, and up to as many empty ones that are spread over fewer than ten atoms. The optical permittivity is from r²SCAN in VASP.", "check_against_measurements": {"summary": "This method failed its check, against internal photoemission from one group on 12 channels and photoemission from seven groups on silicon. Between channels, a change in the insulator's conduction edge over the channel's valence edge was 0.68 eV off (root mean square), where 0.5 was allowed and predicting no change gives 0.70. A change of insulator was 0.69 eV off for electrons, against 0.64, and 0.87 for holes, against 0.92. Without silica, both were about twice as far off as predicting no change. Against internal photoemission, the conduction edges of insulators other than silica lay 0.5 eV too low on silicon, on average, and 0.5 eV too high on germanium. Barriers for holes were 0.7 eV too high on average, and Al₂O₃'s and HfO₂'s on silicon 0.9 to 2.3 eV too high. Nine of the alloy channels weren't compared, SiGe among them. The channel's gap, which the barrier for electrons subtracts, is unchecked, as are the density, the permittivity and the bonds.", "properties": {}}, "caveats": ["By our own rule, a cell is partly crystallised if its cations' strongest Bragg peak is over half a perfect crystal's. Glassy ones have 0.15 to 0.4 of it, and some lie between.", "The hybrid's gaps of these glasses can miss those of real films by about 2 eV either way. Silica's is 9.9 eV against a measured 8.9 (Afanas'ev and Stesmans, 2000)."], "quench_ps": 13.8, "partly_crystallised": false, "density_g_cm3": 5.958, "optical_permittivity_zz": 3.973, "gap_ev": {"r2scan": 3.657, "hse06": 4.764, "dielectric_dependent_pbe0": 5.548, "dielectric_dependent_pbe0_with_vibrations": 5.44}, "cations": {"Ta": {"anions_around": 5.583, "median_bond_angstrom": 1.956}, "Ti": {"anions_around": 4.833, "median_bond_angstrom": 1.881}}, "largest_force_left_ev_angstrom": 0.041, "structure_from_learned_potential": {"lattice_angstrom": [[11.93, 0.0, 0.0], [0.0, 11.93, 0.0], [0.0, 0.0, 11.93]], "sites_fractional": [["Ta", 0.1712, 0.5425, 0.1922], ["O", 0.6702, 0.8445, 0.5345], ["Ta", 0.8447, 0.5472, 0.9595], ["O", 0.4701, 0.4681, 0.3555], ["Ti", 0.9142, 0.7785, 0.7948], ["O", 0.8189, 0.7351, 0.2889], ["O", 0.0755, 0.229, 0.49], ["Ta", 0.0645, 0.7643, 0.0332], ["O", 0.1862, 0.8943, 0.0135], ["O", 0.2336, 0.2706, 0.6491], ["O", 0.2128, 0.3971, 0.8213], ["Ta", 0.7167, 0.9826, 0.1039], ["O", 0.3955, 0.1885, 0.1993], ["O", 0.1585, 0.7017, 0.1395], ["O", 0.593, 0.3171, 0.2568], ["Ta", 0.2282, 0.431, 0.6605], ["Ti", 0.4044, 0.0662, 0.5342], ["Ta", 0.9132, 0.8687, 0.2835], ["Ta", 0.7311, 0.4225, 0.7248], ["Ta", 0.5197, 0.7878, 0.5163], ["O", 0.7823, 0.4245, 0.8708], ["O", 0.5766, 0.6174, 0.1754], ["O", 0.4134, 0.6707, 0.4797], ["O", 0.0155, 0.8521, 0.4109], ["O", 0.8216, 0.2565, 0.5044], ["O", 0.1955, 0.4996, 0.0408], ["O", 0.1132, 0.0892, 0.7858], ["O", 0.9593, 0.2708, 0.184], ["O", 0.784, 0.4236, 0.3069], ["Ta", 0.1929, 0.7534, 0.7295], ["O", 0.6414, 0.814, 0.1288], ["O", 0.6794, 0.2797, 0.7025], ["Ti", 0.1013, 0.9832, 0.8941], ["Ta", 0.9916, 0.119, 0.1482], ["O", 0.557, 0.7997, 0.3561], ["O", 0.1976, 0.8888, 0.8005], ["O", 0.7041, 0.6099, 0.9966], ["Ta", 0.6699, 0.205, 0.5513], ["Ta", 0.95, 0.334, 0.5478], ["O", 0.0304, 0.7492, 0.7078], ["Ta", 0.6286, 0.4384, 0.3631], ["O", 0.61, 0.0639, 0.2008], ["O", 0.0448, 0.0203, 0.572], ["Ta", 0.1202, 0.1542, 0.6404], ["O", 0.9791, 0.848, 0.1457], ["O", 0.9491, 0.6622, 0.0222], ["O", 0.6106, 0.5194, 0.7245], ["O", 0.5387, 0.7132, 0.6571], ["O", 0.5121, 0.1513, 0.5935], ["Ta", 0.5915, 0.9387, 0.8973], ["O", 0.8411, 0.0784, 0.0941], ["O", 0.8528, 0.4443, 0.627], ["O", 0.9935, 0.3876, 0.3906], ["O", 0.0177, 0.5463, 0.2293], ["O", 0.2525, 0.2266, 0.3767], ["Ti", 0.1632, 0.3427, 0.4124], ["O", 0.2043, 0.811, 0.5765], ["O", 0.6568, 0.5955, 0.3758], ["O", 0.63, 0.1594, 0.4078], ["Ta", 0.4695, 0.6056, 0.7533], ["Ta", 0.1417, 0.5211, 0.8887], ["O", 0.4839, 0.5809, 0.9143], ["O", 0.9963, 0.4833, 0.8954], ["O", 0.847, 0.6485, 0.8258], ["O", 0.3811, 0.4984, 0.6804], ["O", 0.281, 0.6009, 0.2904], ["O", 0.0481, 0.0741, 0.0053], ["O", 0.145, 0.6888, 0.9039], ["Ta", 0.9211, 0.4155, 0.2392], ["O", 0.6077, 0.0557, 0.0016], ["Ta", 0.5587, 0.6744, 0.0229], ["Ta", 0.1344, 0.9254, 0.4894], ["O", 0.4116, 0.7491, 0.0721], ["Ta", 0.5361, 0.1711, 0.2775], ["O", 0.3442, 0.9716, 0.1807], ["Ta", 0.3414, 0.8862, 0.0539], ["O", 0.9938, 0.8683, 0.9053], ["O", 0.0885, 0.4304, 0.5838], ["O", 0.7389, 0.9078, 0.9591], ["Ti", 0.3598, 0.5489, 0.4088], ["O", 0.9892, 0.2435, 0.6755], ["O", 0.9748, 0.0273, 0.272], ["Ti", 0.7172, 0.9374, 0.6432], ["O", 0.4246, 0.0898, 0.3832], ["O", 0.635, 0.3718, 0.5012], ["O", 0.1718, 0.577, 0.7298], ["O", 0.5699, 0.781, 0.9038], ["O", 0.2141, 0.983, 0.3686], ["O", 0.3452, 0.7081, 0.7639], ["O", 0.4402, 0.9155, 0.5489], ["Ta", 0.6579, 0.7214, 0.2674], ["O", 0.2717, 0.4441, 0.4876], ["O", 0.4268, 0.9489, 0.942], ["Ta", 0.2786, 0.1065, 0.2721], ["O", 0.1539, 0.1348, 0.1855], ["O", 0.8308, 0.874, 0.7151], ["O", 0.8651, 0.4622, 0.0944], ["O", 0.1783, 0.4024, 0.2688], ["O", 0.7482, 0.0741, 0.5928], ["O", 0.2539, 0.0593, 0.5756], ["O", 0.777, 0.9405, 0.2551], ["O", 0.6075, 0.9711, 0.7466]]}, "structure_after_r2scan": {"lattice_angstrom": [[11.793, -0.163, 0.036], [-0.163, 11.355, -0.037], [0.036, -0.037, 12.037]], "sites_fractional": [["Ta", 0.1863, 0.5738, 0.1956], ["O", 0.6861, 0.843, 0.5321], ["Ta", 0.8447, 0.5326, 0.9599], ["O", 0.4572, 0.4824, 0.3269], ["Ti", 0.9006, 0.7605, 0.8091], ["O", 0.8185, 0.7204, 0.316], ["O", 0.073, 0.2267, 0.4852], ["Ta", 0.0616, 0.7815, 0.0164], ["O", 0.177, 0.9161, 0.0113], ["O", 0.2405, 0.2626, 0.6397], ["O", 0.2189, 0.3817, 0.8243], ["Ta", 0.7094, 0.9724, 0.0866], ["O", 0.3989, 0.1845, 0.1943], ["O", 0.1847, 0.7329, 0.1174], ["O", 0.5991, 0.3285, 0.2489], ["Ta", 0.2423, 0.4295, 0.6662], ["Ti", 0.4072, 0.0547, 0.5262], ["Ta", 0.9175, 0.8533, 0.2882], ["Ta", 0.7509, 0.4524, 0.7328], ["Ta", 0.5364, 0.7652, 0.5035], ["O", 0.7891, 0.3994, 0.8756], ["O", 0.6021, 0.604, 0.1909], ["O", 0.4074, 0.6623, 0.4801], ["O", 0.0219, 0.8372, 0.4076], ["O", 0.8206, 0.2672, 0.4919], ["O", 0.2093, 0.503, 0.0524], ["O", 0.1136, 0.1109, 0.7841], ["O", 0.9502, 0.2785, 0.197], ["O", 0.7844, 0.4643, 0.3137], ["Ta", 0.1936, 0.7538, 0.738], ["O", 0.62, 0.8067, 0.1115], ["O", 0.6857, 0.312, 0.6798], ["Ti", 0.1011, 0.0094, 0.896], ["Ta", 0.9857, 0.1251, 0.1521], ["O", 0.5559, 0.8286, 0.3446], ["O", 0.1908, 0.8998, 0.7995], ["O", 0.7048, 0.5945, 0.9979], ["Ta", 0.6666, 0.2137, 0.5462], ["Ta", 0.9501, 0.3433, 0.5452], ["O", 0.024, 0.7412, 0.7317], ["Ta", 0.6178, 0.4666, 0.3503], ["O", 0.6229, 0.0711, 0.1897], ["O", 0.0411, 0.0047, 0.5741], ["Ta", 0.1146, 0.151, 0.6312], ["O", 0.9854, 0.8151, 0.1555], ["O", 0.9294, 0.6887, 0.972], ["O", 0.6182, 0.5333, 0.7426], ["O", 0.5375, 0.7156, 0.6551], ["O", 0.5106, 0.1534, 0.5869], ["Ta", 0.5689, 0.9156, 0.8929], ["O", 0.8424, 0.0654, 0.0851], ["O", 0.8663, 0.4633, 0.6202], ["O", 0.0039, 0.4024, 0.3885], ["O", 0.0308, 0.5692, 0.228], ["O", 0.2509, 0.2306, 0.3695], ["Ti", 0.1715, 0.3524, 0.4264], ["O", 0.2017, 0.7915, 0.5813], ["O", 0.6272, 0.6332, 0.4056], ["O", 0.634, 0.1571, 0.4014], ["Ta", 0.4791, 0.6173, 0.775], ["Ta", 0.1554, 0.5089, 0.8999], ["O", 0.4763, 0.5496, 0.9314], ["O", 0.0069, 0.4751, 0.9134], ["O", 0.8307, 0.6095, 0.8019], ["O", 0.3897, 0.5006, 0.6991], ["O", 0.2824, 0.659, 0.292], ["O", 0.0447, 0.106, 0.0046], ["O", 0.1508, 0.6871, 0.9113], ["Ta", 0.9222, 0.4362, 0.2507], ["O", 0.5917, 0.0421, 0.9925], ["Ta", 0.5534, 0.6482, 0.036], ["Ta", 0.1424, 0.9138, 0.4936], ["O", 0.4097, 0.7139, 0.0879], ["Ta", 0.5435, 0.1745, 0.272], ["O", 0.3407, 0.9544, 0.1833], ["Ta", 0.3221, 0.8506, 0.0708], ["O", 0.9898, 0.8881, 0.908], ["O", 0.1057, 0.4328, 0.5728], ["O", 0.7254, 0.8919, 0.9443], ["Ti", 0.3439, 0.552, 0.3919], ["O", 0.9834, 0.2462, 0.6683], ["O", 0.9509, 0.0213, 0.2715], ["Ti", 0.7136, 0.9332, 0.6499], ["O", 0.4253, 0.0902, 0.3775], ["O", 0.6176, 0.3806, 0.4755], ["O", 0.1731, 0.5691, 0.7395], ["O", 0.5584, 0.7433, 0.8933], ["O", 0.2195, 0.9715, 0.3689], ["O", 0.3455, 0.7152, 0.7793], ["O", 0.4546, 0.9055, 0.5342], ["Ta", 0.6618, 0.7478, 0.2658], ["O", 0.2947, 0.4396, 0.4994], ["O", 0.41, 0.9071, 0.9512], ["Ta", 0.2808, 0.1018, 0.2723], ["O", 0.1451, 0.1209, 0.1936], ["O", 0.8224, 0.8627, 0.7282], ["O", 0.8749, 0.4721, 0.1015], ["O", 0.211, 0.4483, 0.299], ["O", 0.7412, 0.0811, 0.6032], ["O", 0.2507, 0.0445, 0.5711], ["O", 0.7631, 0.8986, 0.2307], ["O", 0.5898, 0.9566, 0.7465]]}, "run_times": ["r²SCAN and HSE06 on the channel's crystal in our DFT code (8 atoms): 26 s on 16 vCPUs (Intel Xeon).", "melt, quench and vibrations of the glass with PET-MAD, 6 runs (102 atoms): 1,696 to 1,771 s each on 4 vCPUs (AMD EPYC).", "r²SCAN relaxation of the glass in our DFT code, 6 runs (102 atoms): 335 to 1,285 s each on 16 vCPUs (AMD EPYC, Intel Xeon).", "levels of the glass in our DFT code, once with HSE06 and twice with dielectric-dependent PBE0, 6 runs (102 atoms): 290 to 463 s each on 16 vCPUs (AMD EPYC, Intel Xeon).", "melt and quench of the insulator on the channel with PET-MAD, 10 runs (206 atoms): 514 to 910 s each on 16 vCPUs (AMD EPYC, Intel Xeon).", "r²SCAN relaxation of the stack in our DFT code, 10 runs (206 atoms): 145 to 740 s each on 16 vCPUs (AMD EPYC, Intel Xeon)."]}